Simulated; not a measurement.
{"formula": "BaWO4", "space_group": "I4_1/a", "property": "the elastic constants, and the bulk, shear and Young's moduli", "method": {"name": "small strains, starting from the crystal as relaxed in AM05", "program": "VASP 6.6.1", "run_in": "AM05", "as_run": ["VASP strained the relaxed crystal, in AM05."], "in_general": "The cell is strained slightly along each independent direction, its atoms are relaxed, and the elastic constants are read from the stresses, in the ground state's own method and magnetic order. The moduli are Hill's means for a dense polycrystal at 0 K. They say how a perfect crystal gives at first, and nothing of when it yields or breaks. Our DFT code, VASP or ABINIT gives the forces and stresses, and our own scripts fit the constants to them. Outside our DFT code they also relax the atoms, and they correct VASP's stress for its cutoff."}, "notes": ["VASP strained the relaxed crystal, in AM05."], "values": {"bulk_modulus_in_GPa": 57, "shear_modulus_in_GPa": 24, "Young's_modulus_in_GPa": 64}, "structure": {"origin_choice": 2, "cell": {"a": 5.636, "c": 12.684}, "sites": [["Ba", "4a", 0, 0.25, 0.125], ["W", "4b", 0, 0.25, 0.625], ["O", "16f", 0.1247, 0.0183, 0.7036]], "relaxed_in": "AM05", "starting_structure": "a calculated one from the Materials Project"}, "notes_on_the_results": {"notes": ["Elastic constants in GPa (atoms relaxed under strains of about 1%, x along a and y in the plane of a and b): C₁₁ = 91.3, C₁₂ = 50.1, C₁₃ = 39.6, C₃₃ = 78.2, C₄₄ = 25.5, C₆₆ = 31.5, C₁₆ = −9.6.", "A polycrystal, by Hill's mean: bulk modulus 57.3 GPa, shear modulus 24.2 GPa, Young's modulus 63.7 GPa, Poisson's ratio 0.31."]}, "run_times": {"this_calculation": ["The learned potential PET-OMat, finite-difference Hessian to precondition DFT's relaxation, 5 runs (12 atoms): 9 to 14 s each on 4 vCPUs, summing to 64 s.", "VASP, AM05 relaxation in a fixed cell for the elastic constants, 5 runs (12 atoms, 5×5×5 k-mesh): from 2.4 min (2 steps) to 23 min (9 steps) on 16 vCPUs, summing to 53 min.", "Together these used 14 vCPU-hours."]}}